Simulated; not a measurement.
{"subject": "A step of wet etching: the Si–N bond of SiF₃–NHSi(NH₂)₃, attacked in water by H₃O⁺ (hydrolysis), with 3 further water molecules", "context": "The cluster is a free molecule that stands for one site of silicon nitride, with no lattice to hold it. The etchant is met in acid baths. Clusters and etchants are crossed systematically, so this needn't be a workable etch, and one step's rate isn't a film's etch rate.", "cluster_smiles": "N[Si](N)(N)[NH:2][Si:1](F)(F)F", "etchant_smiles": "[OH3+:3]", "numbered_atoms": "1 is the centre, 2 leaves it, and 3 or an atom like it attacks. Protons on N, O, S and halogens are free to move, so the names are of the starting forms.", "total_charge": 1, "method": {"search": "A learned potential (OrbMol-v2), with a correction for the solvent that we fitted to DFT, searched at random for the complexes, intermediates and saddles, with protons passing directly or by way of the other molecules. It kept only paths on which the named etchant breaks the named bond, though a water may bind the centre too, and which leave the cluster's other bonds whole. So an attack by another of the molecules, on another bond or on a capping group may be faster. Most of that search ran on a quicker network that we taught to copy the potential, which then refined the lowest. All structures are closed shells, so no path by way of radicals, or of the solid's own electrons and holes, was searched.", "structures_and_vibrations": "B3LYP-D4 in PySCF, in a C-PCM continuum of water with SMD's radii (but at least 2 Å for metals), then converged the lowest candidates, followed each saddle downhill to both its ends by relaxations in short steps, and gave the vibrations, by differences of its forces. Its basis is def2-SVP on H to F, and def2-TZVP on heavier atoms without the main groups' f functions, with diffuse functions on N, chalcogens and halogens. Every structure, vibration and energy here is from DFT or beyond. ", "energies": "Final energies are single points by PySCF, in the def2-TZVPD basis with density fitting, in SMD's continuum of water at 25 °C, with SMD18's radii for Br and I and at least 2 Å for each metal. Elements past Kr have def2's scalar-relativistic core potentials, and there is no other relativity, no spin–orbit coupling and no counterpoise correction. The second continuum is C-PCM, with 1.2 times the van der Waals radii (1.32 Å for H, and at least 2.4 Å for metals) and no surface tensions. The values in a vacuum are on the same structures. There most ions with two or more negative charges don't bind their last electrons, which only the basis holds in. CCSD(T) is a composite estimate of its basis limit in a vacuum, with ωB97M-V's solvation energy added: Hartree–Fock in quadruple zeta, MP2's correlation extrapolated from triple and quadruple zeta (both by PySCF), and Psi4's DLPNO-CCSD(T) less its local MP2 in triple zeta, with its normal cut-offs, but for a tight one on pairs and looser ones on triples. The bases are jun-cc-pV(n+d)Z for H, B to F and Al to Cl, cc-pwCVnZ for the d block, and aug-cc-pwCVnZ less its highest diffuse shell for the heavier p block, with core potentials from Cu on. The d block's outer cores and the heavier p block's d shells are correlated, and other cores are frozen. On 14 small reactions of ours, the local approximation was 0.014 eV (0.6% of their mean size) from canonical CCSD(T) on average, and at most 0.04 eV (3%), and bound every complex a little too weakly.", "charges_and_bond_orders": "Charges, Wiberg's bond orders (both in intrinsic atomic orbitals) and frontier levels are ωB97M-V's in SMD. Atoms are numbered by their lines in that point's own structure, and angles are in degrees.", "free_energies": "A free energy adds to each method's energy the zero-point and thermal terms of a rigid rotor and harmonic oscillator, with Grimme's free-rotor entropy for soft modes, at 1 mol/L. Each state is the lowest arrangement that was found for it, with no symmetry number or entropy of conformers, so values are for one bond. Changes of conformer and of hydrogen bonds, the moves of protons away from an intermediate's centre or within the reactants' and products' complexes, and a metal's uptake of water are all taken to be fast.", "barriers_and_rates": "The barrier is the largest rise in free energy along the path, from the separate reactants, their complex, or any intermediate that is reached before that rise's top. B3LYP-D4, with estimated thermal terms, judges which minima off the path are so reached. But where such a minimum seemed deep enough to raise the barrier, and its way in lay within about 30 kJ/mol of that top, ωB97M-V at 25 °C settles it for all methods. Every method's barrier is along the path that is lowest by ωB97M-V, which needn't be its own lowest. Rates are Eyring's, with no tunnelling or recrossing. The continuum is that of pure water at 25 °C at every temperature, which is a rough stand-in for a hot or concentrated bath, and its own entropy is counted in the energy. Bringing molecules together costs a gas's entropy here, so a barrier from the separate reactants probably grows too fast with temperature, by roughly 15 kJ/mol in 100 K, and these rates give no reliable activation energy."}, "known_errors": "These calculations missed their check against measurements, in every method. On 31 measured rates of molecules in water, ωB97M-V's barriers are 13 kJ/mol (17%) off on average, which is over a hundredfold in rate. It orders 49 of 53 clearly different pairs of molecules' rates rightly, but its differences are about as far off as the measured ones are large. Against 19 etch rates of Si, Ge and their compounds, each taken as one site's barrier, it's 27 kJ/mol (30%) off, and orders only 16 of 21 clear pairs rightly, so it doesn't predict selectivities. Its 22 activation energies are 30 kJ/mol (51%) too low on average. No molecule tested an oxidation, fluoride's attack on Si, or any bond of Si or Ge but Si–O, and nothing tested HfO₂, ZrO₂, a low-k film or any III–V compound but AlN. For Si–N bonds, ωB97M-V's barriers are 38 kJ/mol (40%) too low on average against six etch rates of silicon nitride, and they wrongly make it faster than silica in dilute HF. Water's own path also runs in such a bath, so a barrier above water's doesn't mean that this etchant slows the step. In our own tests, three new searches in place of the one, with an earlier and less thorough way of following them up, moved 102 barriers by 4 kJ/mol (6%) on average, 13 of them by over 10, and by at most 26. Converging and vibrating the structures again in a triple-zeta basis on every atom moved 21 smaller cases' barriers by 1.2 kJ/mol (1.4%) on average, and by at most 4. The forces leave out the grid's response. Adding it, on a finer grid, moved 34 structures' free energies by 0.3 kJ/mol on average (0.4% of a typical barrier), and by at most 3.", "separate_reactants": {"about": "The zero of every level is the cluster alone at 1 mol/L, and the etchant together with its waters at 1 mol/L, each in the continuum.", "cluster": {"centre": "Si6", "centre's_charge": 2.07, "centre's_neighbours": [{"atoms": "Si6–N5", "group": "NH(Si), which leaves", "length_ang": 1.663, "bond_order": 0.88, "charge": -1.23, "hydrogen_bonds_accepted": 0}, {"atoms": "Si6–F7", "group": "F", "length_ang": 1.598, "bond_order": 0.64, "charge": -0.58, "hydrogen_bonds_accepted": 0, "angle_from_the_leaving_atom": 115}, {"atoms": "Si6–F8", "group": "F", "length_ang": 1.597, "bond_order": 0.64, "charge": -0.57, "hydrogen_bonds_accepted": 0, "angle_from_the_leaving_atom": 115}, {"atoms": "Si6–F9", "group": "F", "length_ang": 1.597, "bond_order": 0.65, "charge": -0.57, "hydrogen_bonds_accepted": 0, "angle_from_the_leaving_atom": 111}], "highest_filled_eV": -9.478, "lowest_empty_eV": 0.656}, "etchant_with_its_waters": {"molecules": "H₃O⁺ + 3 H₂O", "highest_filled_eV": -12.24, "imaginary_modes_counted_as_real_per_cm": ["30i"]}}, "mechanism": "associative: the centre takes a new group, and the bond breaks afterwards", "lowest_path_found": [{"point": "the reactants' complex", "molecules": "Si₂H₈N₄F₃⁺ + 4 H₂O", "free_energy_at_25_C_kJ_per_mol": {"PBE0-D3(BJ)": -15.1, "r²SCAN-D4": -12.4, "LC-ωPBE-D3(BJ)": -8.0}, "energy_without_thermal_terms_by_ωB97M-V_kJ_per_mol": -80.1, "centre": "Si6", "centre's_charge": 2.09, "centre's_neighbours": [{"atoms": "Si6–N5", "group": "NH(Si), which leaves", "length_ang": 1.67, "bond_order": 0.84, "charge": -1.23, "hydrogen_bonds_accepted": 0}, {"atoms": "Si6–F7", "group": "F", "length_ang": 1.593, "bond_order": 0.65, "charge": -0.57, "hydrogen_bonds_accepted": 0, "angle_from_the_leaving_atom": 114}, {"atoms": "Si6–F8", "group": "F", "length_ang": 1.593, "bond_order": 0.65, "charge": -0.57, "hydrogen_bonds_accepted": 0, "angle_from_the_leaving_atom": 115}, {"atoms": "Si6–F9", "group": "F", "length_ang": 1.59, "bond_order": 0.66, "charge": -0.57, "hydrogen_bonds_accepted": 0, "angle_from_the_leaving_atom": 110}]}, {"point": "saddle 1", "what": "Between the two ends of its descents, Si6–O12 forms.", "unstable_mode_per_cm": "74i", "that_mode_mostly_changes": ["Si6–O12"], "free_energy_at_25_C_kJ_per_mol": {"PBE0-D3(BJ)": -4.3, "r²SCAN-D4": -4.2, "LC-ωPBE-D3(BJ)": -0.6}, "energy_without_thermal_terms_by_ωB97M-V_kJ_per_mol": -75.1, "centre": "Si6", "centre's_charge": 2.08, "centre's_neighbours": [{"atoms": "Si6–N5", "group": "NH(Si), which leaves", "length_ang": 1.671, "bond_order": 0.82, "charge": -1.22, "hydrogen_bonds_accepted": 0}, {"atoms": "Si6–F7", "group": "F", "length_ang": 1.596, "bond_order": 0.64, "charge": -0.57, "hydrogen_bonds_accepted": 0, "angle_from_the_leaving_atom": 109}, {"atoms": "Si6–F8", "group": "F", "length_ang": 1.591, "bond_order": 0.66, "charge": -0.57, "hydrogen_bonds_accepted": 0, "angle_from_the_leaving_atom": 115}, {"atoms": "Si6–F9", "group": "F", "length_ang": 1.591, "bond_order": 0.66, "charge": -0.57, "hydrogen_bonds_accepted": 0, "angle_from_the_leaving_atom": 115}, {"atoms": "Si6–O12", "group": "OH₂", "length_ang": 3.004, "bond_order": 0.05, "charge": -0.81, "hydrogen_bonds_accepted": 1, "angle_from_the_leaving_atom": 70}]}, {"point": "intermediate 1", "what": "an adduct", "molecules": "Si₂H₁₀N₄OF₃⁺ + 3 H₂O", "free_energy_at_25_C_kJ_per_mol": {"PBE0-D3(BJ)": -27.3, "r²SCAN-D4": -31.7, "LC-ωPBE-D3(BJ)": -28.4}, "energy_without_thermal_terms_by_ωB97M-V_kJ_per_mol": -97.6, "centre": "Si6", "centre's_charge": 1.99, "centre's_neighbours": [{"atoms": "Si6–N5", "group": "NH(Si), which leaves", "length_ang": 1.728, "bond_order": 0.74, "charge": -1.2, "hydrogen_bonds_accepted": 0}, {"atoms": "Si6–F7", "group": "F", "length_ang": 1.637, "bond_order": 0.6, "charge": -0.6, "hydrogen_bonds_accepted": 0, "angle_from_the_leaving_atom": 121}, {"atoms": "Si6–F8", "group": "F", "length_ang": 1.7, "bond_order": 0.49, "charge": -0.63, "hydrogen_bonds_accepted": 0, "angle_from_the_leaving_atom": 92}, {"atoms": "Si6–F9", "group": "F", "length_ang": 1.684, "bond_order": 0.52, "charge": -0.65, "hydrogen_bonds_accepted": 0, "angle_from_the_leaving_atom": 93}, {"atoms": "Si6–O13", "group": "OH₂", "length_ang": 1.724, "bond_order": 0.57, "charge": -0.73, "hydrogen_bonds_accepted": 0, "angle_from_the_leaving_atom": 123}], "imaginary_modes_counted_as_real_per_cm": ["78i"]}, {"point": "saddle 2", "what": "Between the two ends of its descents, H29 moves from O13 to O10.", "unstable_mode_per_cm": "493i", "that_mode_mostly_changes": ["O13–H29", "O10–H29"], "free_energy_at_25_C_kJ_per_mol": {"PBE0-D3(BJ)": -30.9, "r²SCAN-D4": -36.6, "LC-ωPBE-D3(BJ)": -31.3}, "energy_without_thermal_terms_by_ωB97M-V_kJ_per_mol": -93.5, "note": "By ωB97M-V, with the thermal terms, it lies under a neighbouring minimum, and so is no barrier from that side.", "centre": "Si6", "centre's_charge": 1.98, "centre's_neighbours": [{"atoms": "Si6–N5", "group": "NH(Si), which leaves", "length_ang": 1.734, "bond_order": 0.73, "charge": -1.19, "hydrogen_bonds_accepted": 0}, {"atoms": "Si6–F7", "group": "F", "length_ang": 1.641, "bond_order": 0.59, "charge": -0.6, "hydrogen_bonds_accepted": 0, "angle_from_the_leaving_atom": 120}, {"atoms": "Si6–F8", "group": "F", "length_ang": 1.711, "bond_order": 0.48, "charge": -0.64, "hydrogen_bonds_accepted": 1, "angle_from_the_leaving_atom": 92}, {"atoms": "Si6–F9", "group": "F", "length_ang": 1.693, "bond_order": 0.51, "charge": -0.65, "hydrogen_bonds_accepted": 0, "angle_from_the_leaving_atom": 92}, {"atoms": "Si6–O13", "group": "OH", "length_ang": 1.7, "bond_order": 0.61, "charge": -0.79, "hydrogen_bonds_accepted": 1, "angle_from_the_leaving_atom": 123}], "other_changing_bonds": [{"atoms": "O10–H29", "length_ang": 1.197, "bond_order": 0.43}, {"atoms": "O13–H29", "length_ang": 1.213, "bond_order": 0.4}]}, {"point": "intermediate 2", "what": "an adduct", "molecules": "Si₂H₁₀N₄OF₃⁺ + 3 H₂O", "free_energy_at_25_C_kJ_per_mol": {"PBE0-D3(BJ)": -42.9, "r²SCAN-D4": -43.4, "LC-ωPBE-D3(BJ)": -47.2}, "energy_without_thermal_terms_by_ωB97M-V_kJ_per_mol": -125.7, "centre": "Si6", "centre's_charge": 1.97, "centre's_neighbours": [{"atoms": "Si6–N5", "group": "NH(Si), which leaves", "length_ang": 1.744, "bond_order": 0.69, "charge": -1.19, "hydrogen_bonds_accepted": 0}, {"atoms": "Si6–F7", "group": "F", "length_ang": 1.718, "bond_order": 0.47, "charge": -0.65, "hydrogen_bonds_accepted": 0, "angle_from_the_leaving_atom": 89}, {"atoms": "Si6–F8", "group": "F", "length_ang": 1.641, "bond_order": 0.6, "charge": -0.6, "hydrogen_bonds_accepted": 0, "angle_from_the_leaving_atom": 121}, {"atoms": "Si6–F9", "group": "F", "length_ang": 1.702, "bond_order": 0.51, "charge": -0.65, "hydrogen_bonds_accepted": 0, "angle_from_the_leaving_atom": 91}, {"atoms": "Si6–O12", "group": "OH", "length_ang": 1.681, "bond_order": 0.68, "charge": -0.89, "hydrogen_bonds_accepted": 1, "angle_from_the_leaving_atom": 121}]}, {"point": "saddle 3", "what": "Between the two ends of its descents, H25 moves from O11 to N5.", "unstable_mode_per_cm": "990i", "that_mode_mostly_changes": ["N5–H25", "O11–H25"], "free_energy_at_25_C_kJ_per_mol": {"PBE0-D3(BJ)": -17.5, "r²SCAN-D4": -21.5, "LC-ωPBE-D3(BJ)": -17.1}, "energy_without_thermal_terms_by_ωB97M-V_kJ_per_mol": -83.7, "centre": "Si6", "centre's_charge": 1.99, "centre's_neighbours": [{"atoms": "Si6–N5", "group": "NH₂(Si), which leaves", "length_ang": 1.814, "bond_order": 0.59, "charge": -1.08, "hydrogen_bonds_accepted": 0}, {"atoms": "Si6–F7", "group": "F", "length_ang": 1.632, "bond_order": 0.61, "charge": -0.59, "hydrogen_bonds_accepted": 0, "angle_from_the_leaving_atom": 118}, {"atoms": "Si6–F8", "group": "F", "length_ang": 1.683, "bond_order": 0.52, "charge": -0.64, "hydrogen_bonds_accepted": 0, "angle_from_the_leaving_atom": 89}, {"atoms": "Si6–F9", "group": "F", "length_ang": 1.715, "bond_order": 0.48, "charge": -0.64, "hydrogen_bonds_accepted": 0, "angle_from_the_leaving_atom": 89}, {"atoms": "Si6–O13", "group": "OH", "length_ang": 1.667, "bond_order": 0.71, "charge": -0.88, "hydrogen_bonds_accepted": 1, "angle_from_the_leaving_atom": 121}], "other_changing_bonds": [{"atoms": "N5–H25", "length_ang": 1.288, "bond_order": 0.43}, {"atoms": "O11–H25", "length_ang": 1.24, "bond_order": 0.4}]}, {"point": "intermediate 3", "what": "an adduct", "molecules": "Si₂H₁₀N₄OF₃⁺ + 3 H₂O", "free_energy_at_25_C_kJ_per_mol": {"PBE0-D3(BJ)": -37.5, "r²SCAN-D4": -39.2, "LC-ωPBE-D3(BJ)": -38.7}, "energy_without_thermal_terms_by_ωB97M-V_kJ_per_mol": -117.4, "centre": "Si6", "centre's_charge": 2.02, "centre's_neighbours": [{"atoms": "Si6–N5", "group": "NH₂(Si), which leaves", "length_ang": 1.967, "bond_order": 0.44, "charge": -0.97, "hydrogen_bonds_accepted": 0}, {"atoms": "Si6–F7", "group": "F", "length_ang": 1.666, "bond_order": 0.56, "charge": -0.62, "hydrogen_bonds_accepted": 0, "angle_from_the_leaving_atom": 178}, {"atoms": "Si6–F8", "group": "F", "length_ang": 1.624, "bond_order": 0.61, "charge": -0.59, "hydrogen_bonds_accepted": 0, "angle_from_the_leaving_atom": 87}, {"atoms": "Si6–F9", "group": "F", "length_ang": 1.628, "bond_order": 0.6, "charge": -0.59, "hydrogen_bonds_accepted": 0, "angle_from_the_leaving_atom": 87}, {"atoms": "Si6–O13", "group": "OH", "length_ang": 1.659, "bond_order": 0.7, "charge": -0.88, "hydrogen_bonds_accepted": 2, "angle_from_the_leaving_atom": 88}]}, {"point": "saddle 4", "what": "Between the two ends of its descents, Si6–N5 breaks.", "unstable_mode_per_cm": "138i", "that_mode_mostly_changes": ["N5–Si6"], "free_energy_at_25_C_kJ_per_mol": {"PBE0-D3(BJ)": -28.6, "r²SCAN-D4": -31.5, "LC-ωPBE-D3(BJ)": -24.3}, "energy_without_thermal_terms_by_ωB97M-V_kJ_per_mol": -105.8, "centre": "Si6", "centre's_charge": 2.04, "centre's_neighbours": [{"atoms": "Si6–N5", "group": "NH₂(Si), which leaves", "length_ang": 2.317, "bond_order": 0.26, "charge": -0.98, "hydrogen_bonds_accepted": 0}, {"atoms": "Si6–F7", "group": "F", "length_ang": 1.61, "bond_order": 0.62, "charge": -0.58, "hydrogen_bonds_accepted": 0, "angle_from_the_leaving_atom": 80}, {"atoms": "Si6–F8", "group": "F", "length_ang": 1.635, "bond_order": 0.59, "charge": -0.61, "hydrogen_bonds_accepted": 0, "angle_from_the_leaving_atom": 174}, {"atoms": "Si6–F9", "group": "F", "length_ang": 1.618, "bond_order": 0.6, "charge": -0.58, "hydrogen_bonds_accepted": 0, "angle_from_the_leaving_atom": 82}, {"atoms": "Si6–O13", "group": "OH", "length_ang": 1.604, "bond_order": 0.84, "charge": -0.93, "hydrogen_bonds_accepted": 0, "angle_from_the_leaving_atom": 88}]}, {"point": "the products' complex", "molecules": "SiH₂O₂F₃⁻ + SiH₁₀N₄²⁺ + 2 H₂O", "free_energy_at_25_C_kJ_per_mol": {"PBE0-D3(BJ)": -65.5, "r²SCAN-D4": -70.9, "LC-ωPBE-D3(BJ)": -68.2}, "energy_without_thermal_terms_by_ωB97M-V_kJ_per_mol": -148.3, "centre": "Si6", "centre's_charge": 2.01, "centre's_neighbours": [{"atoms": "Si6–N5", "group": "NH₃(Si), which leaves", "length_ang": 4.353, "bond_order": 0, "charge": -0.81, "hydrogen_bonds_accepted": 0}, {"atoms": "Si6–F7", "group": "F", "length_ang": 1.637, "bond_order": 0.59, "charge": -0.6, "hydrogen_bonds_accepted": 0}, {"atoms": "Si6–F8", "group": "F", "length_ang": 1.71, "bond_order": 0.47, "charge": -0.63, "hydrogen_bonds_accepted": 1}, {"atoms": "Si6–F9", "group": "F", "length_ang": 1.703, "bond_order": 0.51, "charge": -0.65, "hydrogen_bonds_accepted": 0}, {"atoms": "Si6–O12", "group": "OH", "length_ang": 1.67, "bond_order": 0.69, "charge": -0.88, "hydrogen_bonds_accepted": 1}, {"atoms": "Si6–O13", "group": "OH", "length_ang": 1.674, "bond_order": 0.68, "charge": -0.88, "hydrogen_bonds_accepted": 1}]}], "barrier": {"at_25_C_kJ_per_mol": {"ωB97M-V": 33.6, "PBE0-D3(BJ)": 25.4, "r²SCAN-D4": 22.0, "LC-ωPBE-D3(BJ)": 30.1, "ωB97M-V in C-PCM": 38.8}, "range_over_the_methods_kJ_per_mol": 16.8, "that_range_as_percent_of_ωB97M-V's_barrier": 50, "by_ωB97M-V_it_runs": "from intermediate 2 to saddle 3", "its_parts_by_ωB97M-V_kJ_per_mol": {"energy_in_a_vacuum": 3.2, "the_continuum": 38.8, "zero_point_energy": -11.2, "thermal_enthalpy": -2.9, "minus_T_times_entropy": 5.7}, "the_same_rise_by_the_structures'_B3LYP-D4_kJ_per_mol": 30.3}, "rates": [{"celsius": 25, "barrier_by_ωB97M-V_kJ_per_mol": 33.6, "log10_of_the_rate_per_second_with_1_mol_per_L_of_etchant": {"ωB97M-V": 6.9, "PBE0-D3(BJ)": 8.3, "r²SCAN-D4": 8.9, "LC-ωPBE-D3(BJ)": 7.5, "ωB97M-V in C-PCM": 6.0}}, {"celsius": 80, "barrier_by_ωB97M-V_kJ_per_mol": 34.7, "log10_of_the_rate_per_second_with_1_mol_per_L_of_etchant": {"ωB97M-V": 7.7, "PBE0-D3(BJ)": 9.0, "r²SCAN-D4": 9.5, "LC-ωPBE-D3(BJ)": 8.3, "ωB97M-V in C-PCM": 7.0}}, {"celsius": 160, "barrier_by_ωB97M-V_kJ_per_mol": 36.2, "log10_of_the_rate_per_second_with_1_mol_per_L_of_etchant": {"ωB97M-V": 8.6, "PBE0-D3(BJ)": 9.6, "r²SCAN-D4": 10.0, "LC-ωPBE-D3(BJ)": 9.0, "ωB97M-V in C-PCM": 8.0}}], "net_reaction": {"about": "That bond's reaction with the neutral reagent, between separate molecules in the continuum with no explicit water, each at 1 mol/L but for water, which is pure. Against eight measured equilibria, ωB97M-V's net reactions are 28 kJ/mol (109%) too favourable for the four in which HF replaces a borate's OH, and 6 (47%) off on average for the rest.", "smiles": "N[Si](N)(N)N[Si](F)(F)F + O >> N[Si](N)(N)N + O[Si](F)(F)F", "free_energy_at_25_C_kJ_per_mol": {"ωB97M-V": -18.7, "PBE0-D3(BJ)": -16.4, "r²SCAN-D4": -21.6, "LC-ωPBE-D3(BJ)": -14.0, "CCSD(T)": -21.5}, "energy_without_thermal_terms_by_ωB97M-V_kJ_per_mol": -0.2}, "other_saddles_or_held_points": {"about": "These are the structures' own B3LYP-D4 energies, with no thermal terms, above the reactants' complex. None is on the paths above.", "list": [{"between": ["the products' complex", "an adduct"], "is_a_saddle": true, "energy_kJ_per_mol": -12.2, "changing_bonds_ang": ["N–Si 3.06"]}, {"between": ["intermediate 3", "an adduct"], "is_a_saddle": true, "energy_kJ_per_mol": -8.2, "changing_bonds_ang": ["Si–O 2.58"]}]}, "starts_in_the_search": 10323, "series": ["SiF₃ bound to N, in which what changes is the group that leaves", "SiF₃–NHSi(NH₂)₃ with each etchant"], "structures_ang": {"the separate cluster": ["N 0.958 1.540 -1.154", "Si -0.173 0.371 -0.635", "N -1.023 1.132 0.652", "N -0.908 -0.220 -2.062", "N 0.402 -1.086 0.161", "Si 0.631 -1.305 1.794", "F -0.702 -1.359 2.674", "F 1.518 -0.186 2.509", "F 1.370 -2.691 2.084", "H 1.450 2.126 -0.484", "H 1.519 1.382 -1.987", "H -1.227 2.128 0.588", "H -1.792 0.649 1.112", "H -1.236 0.429 -2.774", "H -1.487 -1.055 -2.037", "H 0.701 -1.854 -0.442"], "the reactants' complex": ["N -0.074 0.667 -2.068", "Si -0.782 1.214 -0.616", "N -2.131 2.205 -0.803", "N 0.625 2.089 0.181", "N -1.179 -0.021 0.501", "Si -2.680 -0.667 0.844", "F -3.481 -1.157 -0.443", "F -3.687 0.328 1.574", "F -2.529 -1.925 1.804", "O 2.697 0.247 0.630", "O 2.052 -1.233 -1.519", "O 0.704 -3.182 -0.028", "O 0.930 -1.312 1.987", "H 0.415 1.353 -2.647", "H -0.658 0.085 -2.671", "H -2.284 2.735 -1.659", "H -2.643 2.600 -0.016", "H 0.984 2.858 -0.401", "H 0.356 2.514 1.079", "H -0.404 -0.470 1.029", "H 2.626 -0.316 -0.190", "H 1.445 1.456 0.378", "H 3.632 0.478 0.736", "H 1.331 -0.606 -1.766", "H 1.581 -1.977 -1.076", "H 0.725 -2.618 0.779", "H -0.230 -3.214 -0.284", "H 0.962 -1.379 2.953", "H 1.695 -0.754 1.712"], "saddle 1": ["N -0.538 -3.187 0.524", "Si -0.727 -1.600 0.008", "N -0.018 -1.368 -1.682", "N -2.314 -1.026 -0.223", "N 0.173 -0.517 0.984", "Si 1.327 -0.641 2.185", "F 1.676 -2.181 2.416", "F 0.889 -0.095 3.613", "F 2.724 0.049 1.865", "O -1.995 1.857 -0.514", "O 0.117 1.411 -2.153", "O 0.668 2.245 1.671", "O 2.113 2.575 -0.649", "H 0.339 -3.564 0.879", "H -1.168 -3.921 0.206", "H 0.938 -1.742 -1.739", "H -0.555 -1.847 -2.418", "H -2.809 -1.279 -1.080", "H -2.956 -1.101 0.569", "H -0.054 0.469 0.813", "H -1.616 2.174 0.321", "H -0.681 1.676 -1.622", "H -2.189 0.901 -0.359", "H 0.042 -0.353 -1.953", "H -0.036 1.742 -3.051", "H 1.050 2.739 2.411", "H 1.247 2.443 0.896", "H 2.888 1.993 -0.658", "H 1.465 2.148 -1.259"], "intermediate 1": ["N 1.100 -1.801 0.643", "Si 0.632 -0.651 1.827", "N -1.062 -1.274 2.266", "N 1.594 -0.660 3.212", "N 0.412 0.933 1.259", "Si -0.651 1.643 0.096", "F -1.990 2.459 0.564", "F -1.572 0.219 -0.025", "F 0.225 3.081 0.054", "O -1.105 -0.465 -2.953", "O -0.709 -2.601 -1.400", "O 1.015 3.054 -3.080", "O -0.402 1.507 -1.605", "H 1.869 -1.510 0.035", "H 1.299 -2.747 0.976", "H -1.719 -1.087 1.494", "H -1.081 -2.286 2.451", "H 1.449 -0.021 3.991", "H 2.135 -1.478 3.484", "H 1.134 1.573 1.593", "H -1.444 -0.816 3.103", "H 0.660 3.956 -3.131", "H 1.924 3.163 -2.755", "H -0.134 -2.295 -0.652", "H -1.543 -2.870 -0.984", "H -0.544 -0.564 -3.738", "H -0.959 -1.289 -2.403", "H 0.171 2.159 -2.144", "H -0.704 0.667 -2.179"], "saddle 2": ["N 1.086 -1.823 0.647", "Si 0.628 -0.658 1.824", "N -1.068 -1.271 2.268", "N 1.598 -0.669 3.205", "N 0.417 0.922 1.248", "Si -0.642 1.635 0.075", "F -1.972 2.465 0.559", "F -1.588 0.212 -0.003", "F 0.247 3.076 0.056", "O -1.077 -0.450 -2.892", "O -0.695 -2.538 -1.416", "O 1.024 3.090 -3.106", "O -0.416 1.476 -1.603", "H 1.876 -1.550 0.058", "H 1.260 -2.771 0.988", "H -1.724 -1.051 1.502", "H -1.102 -2.286 2.427", "H 1.467 -0.020 3.978", "H 2.125 -1.494 3.483", "H 1.144 1.560 1.576", "H -1.437 -0.826 3.118", "H 0.622 3.969 -3.192", "H 1.914 3.260 -2.756", "H -0.120 -2.259 -0.652", "H -1.532 -2.823 -1.015", "H -0.508 -0.531 -3.676", "H -0.929 -1.288 -2.328", "H 0.145 2.133 -2.114", "H -0.743 0.510 -2.259"], "intermediate 2": ["N -1.249 1.739 -1.780", "Si -0.527 0.510 -0.911", "N -0.646 0.981 0.841", "N -1.564 -0.995 -0.814", "N 0.979 -0.050 -1.394", "Si 2.533 0.655 -1.034", "F 1.718 1.937 -0.230", "F 3.222 1.757 -2.037", "F 3.339 -0.593 -1.862", "O 1.325 -0.593 2.119", "O -0.176 -2.632 0.988", "O 3.322 0.299 0.406", "O -3.425 0.293 0.987", "H -1.001 1.929 -2.749", "H -2.096 2.222 -1.488", "H -0.015 0.401 1.446", "H -1.623 0.876 1.184", "H -2.488 -0.781 -0.397", "H -1.105 -1.716 -0.195", "H 1.002 -0.955 -1.864", "H -0.364 1.958 0.986", "H 2.133 -0.287 1.640", "H 3.969 -0.418 0.326", "H 0.445 -2.005 1.427", "H -1.727 -1.430 -1.731", "H -3.792 -0.213 1.729", "H 1.529 -0.531 3.065", "H -4.106 0.948 0.767", "H 0.388 -3.304 0.577"], "saddle 3": ["N 2.563 1.201 -0.700", "Si 1.237 0.368 -1.303", "N 1.243 -1.406 -0.816", "N 1.255 0.315 -2.982", "N -0.174 0.991 -0.435", "Si -1.878 0.640 -0.948", "F -2.342 1.119 -2.437", "F -2.360 2.116 -0.297", "F -1.343 -0.848 -1.612", "O -2.513 0.265 2.765", "O 0.025 0.513 2.038", "O 1.365 -1.818 2.029", "O -2.940 -0.152 0.064", "H 3.486 1.138 -1.123", "H 2.586 1.614 0.229", "H 0.378 -1.873 -1.124", "H 1.318 -1.563 0.214", "H 0.664 -0.316 -3.518", "H 1.534 1.129 -3.525", "H -0.074 2.011 -0.353", "H 2.029 -1.910 -1.248", "H 0.915 -2.615 2.354", "H 2.236 -1.821 2.459", "H 0.483 -0.362 2.154", "H -0.084 0.706 0.818", "H -0.901 0.424 2.418", "H -2.832 0.160 1.838", "H -2.919 1.086 3.085", "H -2.959 -1.115 -0.043"], "intermediate 3": ["N -1.288 -0.983 0.553", "Si -1.569 0.464 -0.527", "N -2.335 0.134 -1.974", "N -2.445 1.503 0.454", "N 0.129 0.919 -0.896", "Si 1.285 -0.113 -2.107", "F 2.272 -0.950 -3.158", "F 2.474 0.919 -1.707", "F 0.311 0.363 -3.321", "O 1.464 1.064 1.664", "O -0.689 0.130 3.049", "O 2.398 -1.457 1.341", "O 0.952 -1.445 -1.176", "H -1.056 -0.694 1.542", "H -2.114 -1.592 0.606", "H -1.847 -0.084 -2.839", "H -3.340 -0.006 -2.036", "H -2.926 2.317 0.077", "H -2.297 1.571 1.459", "H 0.114 1.875 -1.276", "H 2.114 1.750 1.877", "H 1.964 0.210 1.611", "H 0.645 1.025 0.007", "H -0.405 -0.465 3.759", "H 0.138 0.559 2.722", "H 3.335 -1.602 1.135", "H 1.933 -1.571 0.490", "H 1.289 -2.288 -1.522", "H -0.505 -1.550 0.191"], "saddle 4": ["N -0.967 0.400 1.361", "Si -0.943 -1.095 0.295", "N -1.219 -2.485 1.194", "N -2.139 -0.751 -0.877", "N 0.672 -1.069 -0.362", "Si 2.458 -1.349 1.089", "F 2.511 -2.763 0.321", "F 3.649 -1.698 2.153", "F 1.285 -1.259 2.200", "O -0.250 2.660 -0.159", "O -2.092 1.910 -1.960", "O 1.911 1.522 -1.302", "O 3.101 -0.017 0.467", "H -0.673 1.278 0.860", "H -1.910 0.584 1.731", "H -0.614 -2.813 1.942", "H -2.118 -2.960 1.175", "H -2.092 0.971 -1.646", "H -2.104 -1.311 -1.732", "H 0.817 -1.857 -1.001", "H -0.348 3.562 0.181", "H 2.489 2.113 -1.807", "H 1.205 2.088 -0.900", "H -1.751 1.874 -2.867", "H -3.109 -0.724 -0.552", "H -0.353 0.301 2.179", "H 0.868 -0.225 -0.915", "H 2.659 0.574 -0.209", "H -0.945 2.538 -0.861"], "the products' complex": ["N -2.973 1.613 -1.361", "Si -1.614 1.370 -0.425", "N -0.103 0.892 -1.310", "N -1.179 2.660 0.534", "N -1.923 -0.213 0.429", "Si 2.244 0.043 1.660", "F 2.041 0.616 3.181", "F 0.566 -0.270 1.573", "F 3.912 0.376 1.754", "O -0.768 -1.842 -1.540", "O 0.981 -3.279 -0.066", "O 2.522 -1.591 1.457", "O 2.055 1.105 0.380", "H -3.570 0.858 -1.691", "H -3.155 2.493 -1.840", "H 0.761 0.970 -0.705", "H 0.062 1.480 -2.137", "H -0.239 2.787 0.905", "H -1.865 3.261 0.986", "H -1.194 -0.374 1.146", "H -0.165 -0.099 -1.636", "H 1.545 -2.674 0.475", "H 3.458 -1.840 1.445", "H -1.835 -1.015 -0.235", "H -0.115 -2.417 -1.057", "H -1.080 -2.357 -2.299", "H -2.842 -0.262 0.887", "H 2.868 1.528 0.067", "H 1.605 -3.817 -0.577"]}, "run_times": ["search by a learned potential (OrbMol-v2) plus a model of solvation (29 atoms): 783 s on 32 vCPUs (AMD EPYC).", "convergence of saddles, with the descents to their ends, by B3LYP-D4 in C-PCM water, in PySCF, 7 runs (29 atoms): 548 to 913 s each on 8 vCPUs (AMD EPYC, Intel Xeon).", "relaxation of the lowest candidates by B3LYP-D4 in C-PCM water, in PySCF, 7 runs (16 to 29 atoms): 146 to 605 s each on 8 vCPUs (AMD EPYC, Intel Xeon).", "vibrations by B3LYP-D4 in C-PCM water, in PySCF, 9 runs (29 atoms): 434 to 949 s each on 32 vCPUs (AMD EPYC, Intel Xeon).", "def2-TZVPD single points in PySCF, in four functionals in SMD water, and in ωB97M-V also in C-PCM and a vacuum, 13 runs (29 atoms): 572 to 870 s each on 8 vCPUs (AMD EPYC, Intel Xeon).", "search by a learned potential (OrbMol-v2) plus a model of solvation, 3 runs (13 to 16 atoms): 157 to 310 s each on 16 vCPUs (AMD EPYC, Intel Xeon).", "vibrations by B3LYP-D4 in C-PCM water, in PySCF (16 atoms): 237 s on 16 vCPUs (AMD EPYC).", "relaxation of the lowest candidates by B3LYP-D4 in C-PCM water, in PySCF, 4 runs (3 to 13 atoms): 16 to 107 s each on 4 vCPUs (AMD EPYC).", "vibrations by B3LYP-D4 in C-PCM water, in PySCF, 4 runs (3 to 13 atoms): 7 to 189 s each on 4 vCPUs (AMD EPYC, Intel Xeon).", "search by a learned potential (OrbMol-v2) plus a model of solvation, 2 runs (3 to 6 atoms): 10 to 93 s each on 4 vCPUs (AMD EPYC).", "def2-TZVPD single points in PySCF, in four functionals in SMD water, and in ωB97M-V also in C-PCM and a vacuum, 5 runs (3 to 16 atoms): 18 to 313 s each on 4 vCPUs (AMD EPYC, Intel Xeon)."]}